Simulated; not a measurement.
{"formula": "Li4Pu3ZrS8", "space_group": "R-3m", "property": "Bader charges", "method": {"name": "r²SCAN, with Bader's analysis of the density", "program": "our DFT code", "known_error": "In our tests on over 100 crystals, our DFT code's and VASP's mean charges of an element differed by 0.01 e in the median, and by about 0.3 e at most, in perchlorates, where our DFT code's match a calculation with all the electrons."}, "notes": ["A Bader charge is not an oxidation state: in a salt it's usually smaller, and in an alloy it also counts how the atoms share the space.", "Our own script averages the atoms' charges, and gives any maximum of the density on a bond between two like atoms of a non-metal or metalloid to those atoms.", "Electrons between the atoms, as in an electride, count as an atom's unless the density has a maximum there.", "The values leave out spin–orbit coupling.", "The remaining notes are on the crystal's structure and ground state.", "A partly filled 5f shell has several states in r²SCAN, and a calculation can end in one that is up to 0.1 eV per atom above the lowest, with another gap and another ranking of the magnetic orders. In our tests, r²SCAN's volumes for metals with moments on plutonium ran from 6% too small to 10% too large.", "The ground state's moments on plutonium are the spins alone, without the orbital moments that spin–orbit coupling brings. The real moments on plutonium, and their order, may be quite different, and in many such metals they vanish.", "DFT can miss strong correlation in the 5f bands of plutonium, so the real states at the Fermi level may be quite different.", "r²SCAN can give a metal moments that are too large, or that the real one lacks, and can choose the wrong order."], "caution": "The crystal's structure or ground state is in some doubt; see the notes after the results.", "structure": {"cell": {"a": 7.872, "c": 18.436}, "sites": [["Li", "3a", 0, 0, 0], ["Li", "9e", 0.5, 0, 0], ["Pu", "9d", 0.5, 0, 0.5], ["Zr", "3b", 0, 0, 0.5], ["S", "6c", 0, 0, 0.253], ["S", "18h", 0.1566, 0.8434, 0.5825]], "relaxed_in": "r²SCAN", "starting_structure": "a calculated one from the Alexandria database"}, "values": {"mean_charges_e": {"Li": 0.91, "Pu": 1.72, "Zr": 2.11, "S": -1.36}, "mean_basin_volumes_Å3": {"Li": 4.0, "Pu": 20.1, "Zr": 13.2, "S": 30.0}}, "ground_state": {"method": "r²SCAN", "program": "our DFT code", "energy_above_hull_meV_per_atom": 45, "magnetic_order": "ferromagnetic", "kind_of_order_is_decided_in_this_method": false}, "notes_on_the_results": {"notes": ["The remaining notes are on the crystal's structure and ground state.", "The magnetic order is undecided, since the runs disagree on how the lowest states rank.", "The magnetic order is in doubt, since the runs that ranked the orders may have filled the orbitals differently.", "Spin–orbit coupling takes the ground state's density of states at the Fermi level from 0.48 to 0.30 per eV per atom."]}, "run_times": {"this_property": ["Our DFT code, r²SCAN single point with Bader charges (16 atoms, 9×9×9 k-mesh, spin-polarised): 57 s on 16 vCPUs (AMD EPYC)."]}}